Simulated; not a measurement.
{"formula": "Y3Mg4", "space_group": "I4/mmm", "property": "orbital make-up of the electronic states", "method": {"name": "r²SCAN, with Löwdin's projections of the states", "program": "our DFT code", "known_error": "In our tests on 61 crystals, our DFT code and VASP agreed within 0.05 eV on a centre and 1 point on a share nine times in ten, but another choice of orbitals often changes a share by 10 to 60% of itself, and typically moves a centre by 0.1 eV, or by 0.3 for an early metal's d and 0.7 for a metal's p."}, "notes": ["Our DFT code projects the states on free atoms' orbitals, made orthogonal by Löwdin's method, and our own script averages over energy, so counts and shares are approximate.", "A shell's centre is the mean energy of the middle 80% of its filled states, over all its element's atoms, and its marks are the means around their 10% and 90% points. Its count includes its share of the bonds, so a formally empty shell has one too.", "Energies are from the Fermi level, and states are counted down to −17 eV. A shell may have gaps between its marks, so its centre is a mean and needn't be a level. Weight in a distant band can pull a mark far out, and the centre too.", "Densities of states are of both spins, and are converged to about 5%, except beside narrow peaks and in dips. Those at the Fermi level are averaged over about 0.1 eV, so beside a steep edge they take in its tail.", "The rest of the states lies in shells that aren't named, such as most elements' outer s, or in no orbital, as between the atoms. Most metals' empty p shells aren't projected on, so their neighbours' counts and shares take in part of that weight.", "The d shell of Y is wide enough to take in part of the neighbours' states, so its weight in the filled states and at the Fermi level can be too high."], "caution": "The crystal's structure or ground state is in some doubt; see the notes after the results.", "values": {"filled_shells": {"Y 4d": {"electrons_per_atom": 2.4, "centre_eV": -0.94, "lower_mark_eV": -2.4, "upper_mark_eV": -0.1}}, "states_at_the_fermi_level_per_eV_per_atom": 0.78, "mean_states_per_eV_per_atom_in_ranges_from_the_fermi_level": {"−1.5 to 0 eV": 0.77, "−0.3 to 0 eV": 1.05, "0 to 0.3 eV": 0.7, "0 to 1.5 eV": 0.76}, "shares_at_the_fermi_level_percent": {"Y 4d": 73, "the rest": 27}, "states_at_the_fermi_level_per_eV_per_atom_of_its_element": {"Y 4d": 1.32}}, "structure": {"cell": {"a": 3.461, "c": 31.791}, "sites": [["Y", "2a", 0, 0, 0], ["Y", "4e", 0, 0, 0.292], ["Mg", "4e", 0, 0, 0.1334], ["Mg", "4e", 0, 0, 0.4272]], "relaxed_in": "r²SCAN", "starting_structure": "a calculated one from the Alexandria database"}, "ground_state": {"method": "r²SCAN", "program": "our DFT code", "energy_above_hull_meV_per_atom": 59, "magnetic_order": "ferromagnetic", "kind_of_order_is_decided_in_this_method": false}, "notes_on_the_results": {"notes": ["Within 1.5 eV of the Fermi level the density of states, per eV and atom and averaged over about 0.1 eV, is highest (1.20) at −0.30 eV. Within 1.5 eV of the Fermi level it is lowest (0.53) at −1.20 eV.", "The remaining notes are on the crystal's structure and ground state.", "The magnetic order is undecided, since the lowest states are too close to rank with confidence. DFT often gives a metal weak moments that the real one lacks, so this one's may not be real."]}, "run_times": {"this_property": ["Our DFT code, r²SCAN single point with density of states (7 atoms, 10×10×10 k-mesh, 19×19×19 k-mesh for the density of states, spin-polarised): 60 s on 16 vCPUs (AMD EPYC)."]}}